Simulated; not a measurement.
{"formula": "Al1.75Sc0.25O3", "space_group": "R-3c", "property": "random alloy", "of": {"alloy": "(Al1-xScx)2O3", "x": 0.125}, "method": {"name": "r²SCAN on a special quasirandom cell of 120 atoms, at 0 K and without the entropy of mixing; the gap is HSE06's without spin–orbit coupling, self-consistent on one k-point, plus what a dense mesh adds in the end members, and with degenerate band edges averaged", "program": "The DFT code, and icet 4.0 for the arrangement"}, "notes": ["The distances are means over each shared site's 6 nearest atoms.", "The formation energy is relative to fcc Al, hcp Sc (ferromagnetic in r²SCAN, unlike the real metal; the moments lower that metal by about 40 meV per Sc atom) and O₂ molecules."], "values": {"band_gap_eV": 6.87, "band_gap_with_spin_orbit_eV": 6.87, "gap_type": null, "bowing_at_this_x_eV": null, "end_members_gaps_in_this_structure_eV": {"Al2O3": 8.1, "Sc2O3": 6.03}, "mixing_energy_meV_per_atom": 40.2, "interaction_parameter_eV_per_shared_site": 0.919, "formation_energy_eV_per_atom": -3.332, "density_g_per_cm3": 3.98, "volume_Å3_per_atom": 8.89, "volume_above_vegards_law_percent": 0.3, "mean_nearest_neighbour_distances_Å": {"Al–O": 1.93, "Sc–O": 2.06}}, "structure": {"cell": {"a": 4.839, "c": 13.149}, "sites": [[{"Al": 0.875, "Sc": 0.125}, "12c", 0, 0, 0.147], ["O", "18e", 0.305, 0, 0.25]], "relaxed_in": "r²SCAN", "starting_structure": "one between the relaxed Al2O3 and Sc2O3, both begun in the structure of Al2O3, which is a measured one from the Crystallography Open Database"}, "ground_state": {"method": "r²SCAN", "program": "dft", "energy_above_hull_meV_per_atom": 46}, "notes_on_the_results": {"notes": ["The conduction bottom has only 8% of its weight at Γ. So the gap is neither direct nor indirect, and may be that of an impurity level within Al2O3's gap.", "The bowing has no value, since a band edge is unlike the end members'. Taken as they stand, the gaps would give 9.22 eV.", "That figure is of the gap at Γ, which is 8.10 eV in Al2O3 and 6.33 in Sc2O3.", "Among measured and predicted phases the hull is of Al2O3 (R-3c) and Sc3AlO6 (R-3), and lies 6 meV per atom below the end members in this structure, from which the mixing energy is taken.", "The structure is the supercell's average, in Al2O3's symmetry, and the atoms lie up to 0.21 Å from its sites. A learned potential took the relaxation's first steps, and DFT finished it."], "on_the_method": {"known_error": "In our tests on 19 crystals other than halides to which it gave over 6 eV, HSE06 missed the measured gap, mostly an edge of absorption, by 0.65 eV on average, and was usually too narrow."}}, "run_times": {"this_property": ["r²SCAN single point, 7 runs (10 atoms): from 3 s (100 k-points, spin-polarised) to 9 s (4×4×4 k-mesh, spin-polarised) on 4 vCPUs, summing to 42 s.", "r²SCAN relaxation, 4 runs (10 atoms): from 5 s (100 k-points, 5 steps) to 8 s (50 k-points, 6 steps) on 4 vCPUs, summing to 27 s.", "r²SCAN relaxation (120 atoms, 2×2×2 k-mesh, 4 steps): 46 s on 16 vCPUs (AMD EPYC).", "r²SCAN single point with band energies, 7 runs (10 atoms): from 2 s (100 k-points, bands at 3 k-points) to 11 s (108 k-points, bands at 66 k-points) on 4 vCPUs, summing to 39 s.", "r²SCAN single point with band energies (120 atoms, 1 k-point, bands at 1 k-point): 11 s on 16 vCPUs (AMD EPYC).", "The learned potential PET-MAD, first guess at the structure, which DFT may not use (10 atoms): 16 s on 4 vCPUs (AMD EPYC).", "The learned potential PET-MAD, relaxations of the shaken end members, with the choice of their supercell (120 atoms): 50 s on 4 vCPUs (AMD EPYC).", "HSE06 single point with band energies, 4 runs (10 atoms, bands at 3 k-points): from 8 s (4×4×4 k-mesh) to 16 s (12 k-points) on 16 vCPUs (AMD EPYC), summing to 44 s.", "icet and the learned potential PET-MAD, search for a special quasirandom structure, and its relaxation to start DFT from (120 atoms): 49 s on 4 vCPUs (AMD EPYC).", "r²SCAN+SOC single point with band energies, 2 runs (10 atoms, 12 k-points, bands at 3 k-points): 6 to 9 s each on 4 vCPUs (AMD EPYC).", "HSE06 single point with unfolded bands (120 atoms, 1 k-point, bands at 1 k-point): 4.6 min on 16 vCPUs (AMD EPYC).", "Together these used 1.9 vCPU-hours.", "Its runs, timed or not, include those on its pure end members."]}}